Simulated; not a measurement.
{"formula": "C11H11FN2OS", "space_group": "P-1", "property": "refractive index and optical absorption", "method": {"name": "r²SCAN+rVV10 by independent particles, moved to HSE06's gap, without excitons, local fields, phonons or spin–orbit coupling", "program": "dft", "known_error": "In our tests on three crystals of molecules or rare-gas atoms the refractive index was 6 to 9% too high, partly because their relaxed cells are denser than the measured ones."}, "notes": ["Local fields, which are strong in a molecule or a molecular ion, would lower the index most along its bonds, and can halve the birefringence, though they hardly changed a carbonate's.", "The onsets rest on HSE06's gap, which is too narrow in such crystals, and leave out excitons, which lower a real edge and so take back much of that error, or reverse it. In our two tests, that gap lay 0.3 and 0.4 eV above the measured edge of absorption.", "Coordinates of k are in the reciprocal axes of the conventional cell.", "The remaining notes are on the crystal's structure and ground state.", "In a crystal of molecules, the gap in r²SCAN+rVV10 was typically 35 to 45% narrower than by G₀W₀ in our tests."], "values": {"refractive_index_at_long_wavelengths": 1.76, "electronic_permittivity": 3.09, "refractive_index_at_589_nm": 1.8, "refractive_index_at_589_nm_by_polarisation": {"at 48° from b": 1.75, "at 8° from c": 1.77, "at 30° from a": 1.89}, "birefringence_at_long_wavelengths": 0.127, "birefringence_at_589_nm": 0.141, "abbe_number": 24, "onset_of_direct_absorption_at_1_per_μm_eV": 4.22, "onset_above_band_gap_eV": 0.09, "onset_of_direct_absorption_at_10_per_μm_eV": 4.75, "direct_absorption_at_589_nm_per_μm": 0, "efficiency_of_an_ideal_solar_cell_0.5_μm_thick_by_direct_absorption_percent": 0.0}, "structure": {"cell": {"a": 6.263, "b": 8.791, "c": 10.723, "alpha": 112.39, "beta": 93.57, "gamma": 101.83}, "sites": [["C", "2i", 0.0335, 0.2167, 0.2963], ["C", "2i", 0.025, 0.207, 0.5194], ["C", "2i", 0.024, 0.9662, 0.8029], ["C", "2i", 0.0699, 0.7502, 0.3506], ["C", "2i", 0.0888, 0.7988, 0.032], ["C", "2i", 0.1374, 0.9665, 0.1264], ["C", "2i", 0.1241, 0.2993, 0.9901], ["C", "2i", 0.2371, 0.0692, 0.8286], ["C", "2i", 0.2544, 0.683, 0.5674], ["C", "2i", 0.2892, 0.2373, 0.9227], ["C", "2i", 0.3135, 0.7614, 0.3738], ["H", "2i", 0.0212, 0.3795, 0.7166], ["H", "2i", 0.0189, 0.7043, 0.7512], ["H", "2i", 0.0361, 0.8356, 0.3051], ["H", "2i", 0.2114, 0.7451, 0.9747], ["H", "2i", 0.2114, 0.2621, 0.3297], ["H", "2i", 0.3028, 0.047, 0.1454], ["H", "2i", 0.3638, 0.0187, 0.7736], ["H", "2i", 0.3741, 0.7026, 0.2784], ["H", "2i", 0.408, 0.8941, 0.4235], ["H", "2i", 0.4533, 0.3197, 0.9432], ["H", "2i", 0.4814, 0.6174, 0.4478], ["O", "2i", 0.1861, 0.1486, 0.5009], ["N", "2i", 0.0749, 0.7557, 0.5826], ["N", "2i", 0.352, 0.6725, 0.4593], ["S", "2i", 0.3491, 0.6135, 0.6818], ["F", "2i", 0.1736, 0.4631, 0.0816]], "relaxed_in": "r²SCAN+rVV10", "starting_structure": "a measured one from the Crystallography Open Database"}, "ground_state": {"method": "r²SCAN+rVV10", "program": "dft", "energy_above_hull_meV_per_atom": 218, "magnetic_order": "none"}, "notes_on_the_results": {"notes": ["Every transition is moved up by 0.91 eV, which makes the least direct gap 4.18 eV, as in HSE06. The band gap in HSE06 is 4.13 eV, and without phonons nothing is absorbed between the two.", "The transition across r²SCAN+rVV10's least direct gap, at the zone-boundary point k = (0, 0.5, −0.5), is weak: its Kane energy 2|p|²/m is 0.04 eV, as a mean over polarisations. The first transition at that point whose mean Kane energy is 1 eV or more lies 0.63 eV higher.", "Some polarisation reaches 1 per μm at 4.18 eV, and at 4.81 eV all of them do, a spread of 0.63 eV. The first polarisation lies nearly perpendicular to the ab plane and the last at 49° from a, 73° apart.", "Up to 11 eV, the mean ε₂, smoothed by 0.1 eV, has peaks of 3.0 at 4.9 eV, 3.4 at 5.7 eV, 3.5 at 6.4 eV and 1.4 at 7.5 eV.", "The remaining notes are on the crystal's structure and ground state.", "Its volume ends 8% smaller than in the measured structure from which it began. The calculation leaves out thermal and zero-point expansion."]}, "run_times": {"this_property": ["HSE06 single point with band energies (54 atoms, 12 k-points, bands at 6 k-points): 43 s on 16 vCPUs (Intel Xeon).", "r²SCAN+rVV10 single point with independent-particle optics (54 atoms, 45 k-points, 213 bands, k·p interpolation between the k-points): 50 s on 16 vCPUs (Intel Xeon).", "r²SCAN+rVV10 single point with independent-particle optics (54 atoms, 45 k-points, 1 k-point for the optics, 76 empty bands): 26 s on 16 vCPUs (Intel Xeon).", "Together these used 32 vCPU-minutes."]}}